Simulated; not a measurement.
{"film": "amorphous Sn–Zn oxide (Sn:Zn = 1:1)", "defect": "one added H", "series": "Added H atoms in amorphous Sn–Zn oxide (Sn:Zn = 1:1), from site to site", "method": "Plane-wave PAW DFT in our DFT code, at the one k-point (¼, ¼, ¼) and at the film's own fixed lattice. r²SCAN found the structures, with the middle of a smooth cutoff at 330 eV in the searches and then at 540 eV. HSE06, DD-PBE0 and HISS are single points at those structures, at 510 eV. DD-PBE0 has 1/ε∞ = 0.263 of exact exchange, by the film's calculated ε∞, and HISS is a double range-separated hybrid. An even number of electrons was relaxed without spin, and then tested for a lower magnetic state in r²SCAN, but in the hybrids only at saddles with a narrow gap. \"HSE06, relaxed\" is no single point, but has each structure converged again in HSE06. At each charge DFT relaxed starting structures about the site, and for a full shell that stayed there a learned potential proposed more. The lowest form at the site was taken, which needn't be the lowest in the cell. Where hops were searched, it then settled, step by step, into any lower minimum that it reaches with its electrons kept, either over less than 0.2 eV or, if that minimum is no hop away, by a way no higher than its lowest hop. Values are for the settled form unless they say otherwise. H was searched throughout one sphere, of radius 3.5 Å about an O, so its forms lie at different places. At +1 it's a hydroxyl. At −1 it was searched as H⁻ on metal, and separately as a hydroxyl beside two electrons that metals trap within 4.2 Å of the H, and a level takes the lower of those in each method unless it says otherwise. That second search mostly began by drawing two metals together as the O between them made way, or by making room for a lone pair on any Sn, Sb or Ge. It had no learned potential, hops or settling, so how fast its form arises is unknown, and charge 0 wasn't started from it. A formation energy has the Fermi level at the conduction edge, counts O from ½O₂ and H from ½H₂ at rest, and has Kumagai and Oba's correction for a charge's images. A level (q/q′) is the Fermi level at which those charges tie. Levels are counted from the same method's conduction edge in the perfect cell, with its atoms at rest, so a negative one is in the gap and a positive one in the band. That edge is at Γ, from a 2×2×2 mesh. Electrons that spread over more than a quarter of the atoms are the band's, and give no value. Atoms' shares and charges, lengths and harmonic wavenumbers are r²SCAN's. A free energy adds the ideal gas and three modes for each atom that comes or goes, and no other change in the film's vibrations or edges. To see whether the glass itself had relaxed, each full shell's form was undone, with any missing O put back in the best of up to 25 holes. A form one hop away wasn't, and may include such a gain. It's the end of one of the lowest few hops, and others may end lower. A metal counts as bonded to O and to H within 2.6 and 2.35 Å for Sn and 2.5 and 2.25 Å for Zn. A bond to O is broken or made if it passes that by 0.15 Å on both sides. Coordinates are in Å from the O, the vacant site, the H or the middle of two H.", "film's_making": "The film is modelled by 6 cubic and periodic cells of 155 atoms, with no surface and no hydrogen of their own. They're fully oxidised (Sn at +4, Zn at +2), so no cation dopes them, and they have no carriers. A learned potential cooled each from a melt, at 30 K/ps from 1,900 to 700 K, at no pressure. Its cations began mixed at random, and cells so small can't show whether they would separate. r²SCAN relaxed the cells to zero pressure, though a cube keeps a shear stress, mostly of 1 to 2 GPa, and aged them: it put a vacancy (neutral, and +2) or a proton at each O, or a hydride beside each metal atom, relaxed, undid that and relaxed again, and kept forms that were over 0.04 eV lower with no O–O or metal–metal bond. A wider search can still find lower ones. A sputtered or ALD film isn't made so, and its structure may differ.", "known_errors": "A random sample of defects was repeated, across some tens of amorphous oxides of In or Sn with various other cations. At the same structures, 34 r²SCAN levels differed in VASP by 0.03 eV, and 70 formation energies by 0.05 (root mean squares; 2 and 4% of the gap). From each method's conduction edge, 136 levels lay on average 0.53 eV higher in r²SCAN than in the RPA with G₀W₀'s edge, and 0.38 higher in HSE06 (20 and 14% of G₀W₀'s gap). DD-PBE0's and HISS's differed from the RPA's by 2 and 4% of it (root mean squares), though their gaps are 19 and 23% wider. None of those was a one-electron level, or that of a hydroxyl's own search. At 16 sites in ten oxides with other cations than In, Ga and Zn, about 50% more starts were added to r²SCAN's search for a hydroxyl at −1. Fourteen kept their energy within 0.05 eV. One came out 0.09 eV higher, and one 0.74 lower, which lowers its level by about a third of r²SCAN's gap. The following tests are of the same methods in amorphous In–Ga–Zn oxides. At 34 sites r²SCAN's search was repeated with twice the effort and another seed. Of their 60 forms, 49 kept their energy within 0.05 eV. Seven came out lower, by up to 0.4 eV (about 30% of r²SCAN's gap), and four higher, by up to 0.75. Forms in five compositions were relaxed again in cells eight times as large, in r²SCAN at the lower cutoff and with no new search. Some bare vacancies then gave their electrons to the band, and fell by 0.4 to 1.5 eV (30% of r²SCAN's gap or more), so the small cell can hold forms that a film wouldn't. They were all three neutral ones whose filled level lay within 0.3 eV of the conduction edge, three of 13 from there to 0.7, and seven of nine at +1 within 0.6, but none of 13 deeper forms. With electrons kept at the defect, 39 levels moved by 0.05 eV (root mean square; 4% of that gap), and 81 formation energies by 0.06, but 20 others, in which more than five atoms move over 0.5 Å, by 0.18 (15%). Those tests were made before the hydroxyl was searched at −1. With about twice the starts its energy stayed within 0.05 eV at 17 of 24 sites, fell at six, by up to 0.3 eV (about 25% of r²SCAN's gap), and rose at one, by 0.4. A site then also starts from the whole cell's other minima, which lowered about one in eight, by a median of 0.3 eV and up to 1.2. Others may be missed by as much. In cells eight times as large, 20 forms with two electrons trapped beside one H were relaxed again too. Five of the nine whose filled level lay over r²SCAN's conduction edge or within 0.3 eV of it gave them to the band, but none of 11 deeper ones. With their electrons kept, their levels moved by 0.05 eV (root mean square; 3% of r²SCAN's gap). With the hydroxyl, 13 r²SCAN levels differed in VASP by 0.02 eV (2% of the gap), and 11 lay on average 0.57 eV over the RPA's, HSE06's 0.36 over, DD-PBE0's 0.04 under and HISS's 0.06 over (19, 12, 1 and 2% of G₀W₀'s gap). The correction for images puts its whole charge at the H, which by a model of two point charges lowers its level by about 0.02 eV.", "lab_check": "Nothing that this method gives for defects in this film has been checked against measurements. Against six measured amorphous oxides with Sn or Mg, HSE06's gaps were on average 31% too narrow, and HISS's and DD-PBE0's 12 and 15% off (root mean squares). What follows is of the same method in oxides of In, Ga and Zn alone. We found no measured thermodynamic level or formation energy of this defect in an amorphous film, so those and their trends with composition are unchecked. r²SCAN and HSE06 make H a shallow donor in crystalline ZnO, In₂O₃ and β-Ga₂O₃, as H or muonium is observed to be, while DD-PBE0 and HISS put its (+1/−1) level 0.3 eV under β-Ga₂O₃'s conduction edge. In dense amorphous InGaZnO₄ each method makes the lowest H⁺ stabler than the lowest H⁻ up to the conduction edge, in all eight cells, and in HSE06 no neutral atom was stable at any of 58 sites, as measured carriers and muons imply. A hydroxyl beside two trapped electrons, which was searched after that check, is stabler than the cell's lowest H⁺ at the edge in one of them in DD-PBE0 and HISS, and in none in r²SCAN or HSE06. With no bar set, H⁻'s filled level there (at the 50 or so sites where it stood out from the valence band) was on average 27% shallower in HSE06 than a measured state that grows with H but may be OH's, and 3 to 6% deeper in HISS and DD-PBE0. Five of hydrogen's harmonic wavenumbers in crystalline ZnO and In₂O₃ were 5.3% from measured ones in r²SCAN (root mean square, with the stretches' anharmonicity taken out), which just misses our bar of 5%. HSE06's gap of amorphous InGaZnO₄ is 21% under measured ones, and DD-PBE0's and HISS's are 8 to 9% over.", "cell": {"atoms": "Sn31 Zn31 O93", "side_Å": 12.52, "film's_density_g/cm³": 6.2}, "site": "cell 5, site 96, an O that was chosen at random, apart from its cell's others", "cell's_gap_eV": {"r²SCAN": 1.27, "HSE06": 2.38, "DD-PBE0": 3.2, "HISS": 3.33, "HSE06, relaxed": 2.44}, "calculated_static_permittivity_in_the_correction": 13.5, "charges": [{"charge": "+1", "starting_structures": "54, of which 12 went to another place or bonding", "hydrogen_is": "a hydroxyl", "hydrogen": [{"nearest_O_Å": 0.983, "next_O_Å": 1.73, "between_those_O_Å": 2.68, "nearest_O's_metals": "Zn at 1.99 Å (4 O), Zn at 2.00 Å (4 O), Zn at 2.17 Å (5 O)", "Bader_charge_e": 0.6}], "from_the_chosen_site_Å": 2.02, "film's_change": {"furthest_move": "O by 0.27 Å"}, "atoms_within_3.5_Å_xyz": "H 0.00 0.00 0.00; O -0.54 0.06 0.82; O 0.44 -0.11 -1.67; Zn -1.39 1.89 0.02; Zn -0.99 -1.86 1.16; Zn 0.52 0.91 2.28; Zn 1.38 1.70 -1.42; Sn 1.03 -2.00 -1.38; O 2.31 -1.57 0.09; O -2.53 0.44 -1.17; O 1.89 1.88 1.36; Sn -1.44 -0.46 -2.63; O 0.29 -3.03 0.27; O -0.22 2.88 -1.21; O -0.92 -2.44 -2.00; O -0.61 2.66 1.90", "H's_wavenumbers_cm⁻¹": [3337, 1145, 808], "formation_energy_eV": {"r²SCAN": -0.97, "HSE06": -0.82, "DD-PBE0": -0.47, "HISS": -0.49, "HSE06, relaxed": -0.77}, "of_which_the_images'_correction_in_r²SCAN_eV": 0.12, "to_add_for_a_free_energy_eV": {"for its H, against 0.05 bar of H₂": {"100 °C": 0.45, "250 °C": 0.57}}}, {"charge": "0", "searched_without": "any start from the hydroxyl beside trapped electrons, which with one electron may be a form too, and the lowest", "starting_structures": "2, of which 2 gave electrons to the conduction band", "no_form": "r²SCAN found none here, and the hybrids weren't tried."}, {"charge": "−1", "searched_as": "H⁻ on metal", "starting_structures": "45, of which 5 went to another place or bonding and 8 gave electrons to the conduction band", "hydrogen_is": "H on metal", "hydrogen": [{"nearest_O_Å": 2.472, "its_metals": "Zn at 1.58 Å (3 O), Zn at 1.67 Å (3 O)", "Bader_charge_e": -0.41}], "from_the_chosen_site_Å": 2.57, "film's_change": {"furthest_move": "O by 1.10 Å", "move_over_0.5_Å": "2 O and 1 Zn", "bonds_broken": "1 Sn–O and 2 Zn–O", "bonds_made": "1 Sn–O"}, "atoms_within_3.5_Å_xyz": "H 0.00 0.00 0.00; Zn -1.31 0.32 -0.82; Zn 0.98 -1.32 0.26; O -0.40 0.79 2.31; O 1.36 2.18 0.31; O 2.22 -0.54 1.50; O 1.21 -1.88 -1.65; O -2.01 -1.48 -1.32; O -0.80 1.49 -2.33; O -0.12 -2.80 0.81; Sn 1.59 1.32 2.06; Sn 0.81 2.54 -1.60; O -2.77 1.70 -0.53; O 2.01 1.06 -2.43; Zn -1.85 -0.37 2.83; O -2.93 -1.08 1.46", "H's_wavenumbers_cm⁻¹": [1908, 973, 447], "highest_filled_Kohn–Sham_level_with_over_8%_on_H,_where_near_or_over_the_valence_edge_eV": {"r²SCAN": -1.03, "HSE06": -2.01, "DD-PBE0": -2.82, "HISS": -2.85, "HSE06, relaxed": -2.06}, "formation_energy_eV": {"r²SCAN": 1.24, "HSE06": 1.05, "DD-PBE0": 0.67, "HISS": 0.53, "HSE06, relaxed": 1.01}, "of_which_the_images'_correction_in_r²SCAN_eV": 0.11, "to_add_for_a_free_energy_eV": {"for its H, against 0.05 bar of H₂": {"100 °C": 0.32}}}, {"charge": "−1", "searched_as": "a hydroxyl beside two trapped electrons", "starting_structures": "118, of which 55 gave electrons to the conduction band, 12 went to another place or bonding and 10 trapped their charge elsewhere in the film", "hydrogen_is": "a hydroxyl", "hydrogen": [{"nearest_O_Å": 0.971, "next_O_Å": 2.0, "between_those_O_Å": 2.81, "nearest_O's_metals": "Zn at 1.90 Å (4 O), Sn at 2.10 Å (4 O)", "Bader_charge_e": 0.61}], "trapped_electrons": {"of_the_highest_filled_level": "Sn with 4 O has 15% (and gains 0.66 e), Sn with 5 O has 9% (and gains 0.43 e)", "closest_of_those_metals": "Sn–Sn at 2.86 Å, against 3.13 in the perfect film"}, "from_the_chosen_site_Å": 1.71, "film's_change": {"furthest_move": "O by 1.33 Å", "move_over_0.5_Å": "2 O and 2 Zn", "bonds_broken": "4 Sn–O and 1 Zn–O", "bonds_made": "1 Sn–O and 2 Zn–O"}, "atoms_within_3.5_Å_xyz": "H 0.00 0.00 0.00; O -0.08 -0.35 0.90; O 0.00 1.75 -0.96; Zn -0.30 1.18 2.00; O 2.04 -1.62 0.09; Sn -0.62 -2.37 1.16; O -2.54 0.16 -1.04; O -1.90 2.12 1.31; O 2.75 1.35 -0.72; Zn 0.34 1.03 -2.99; Sn 1.45 2.83 0.02; Sn -2.07 2.12 -1.21; O 1.52 2.07 1.91; Zn -1.88 -0.80 -2.63; O -0.17 -0.84 -3.39", "H's_wavenumbers_cm⁻¹": [3615, 981, 539], "trapped_electrons'_Kohn–Sham_level_eV": {"r²SCAN": -0.65, "HSE06": -1.4, "DD-PBE0": -2.17, "HISS": -2.06, "HSE06, relaxed": -1.45}, "formation_energy_eV": {"r²SCAN": 0.31, "HSE06": 0.23, "DD-PBE0": -0.11, "HISS": 0.08, "HSE06, relaxed": 0.18}, "of_which_the_images'_correction_in_r²SCAN_eV": 0.09, "to_add_for_a_free_energy_eV": {"for its H, against 0.05 bar of H₂": {"100 °C": 0.43}}, "relaxed_at_+1,_in_r²SCAN_at_the_lower_cutoff": {"over_the_form_given_at_+1_eV": 0.7, "film's_furthest_atom_from_its_first_place_Å": 0.71}}], "level_(+1/−1)_from_the_conduction_edge_eV": {"r²SCAN": 0.64, "HSE06": 0.53, "DD-PBE0": 0.18, "HISS": 0.28, "HSE06, relaxed": 0.48}, "that_level_with_each_form_at_−1_eV": {"searched as H⁻ on metal": {"r²SCAN": 1.11, "HSE06": 0.94, "DD-PBE0": 0.57, "HISS": 0.51, "HSE06, relaxed": 0.89}, "searched as a hydroxyl beside two trapped electrons": {"r²SCAN": 0.64, "HSE06": 0.53, "DD-PBE0": 0.18, "HISS": 0.28, "HSE06, relaxed": 0.48}}, "stable_charge_at_the_conduction_edge,_before_any_hop": {"r²SCAN": "+1", "HSE06": "+1", "DD-PBE0": "+1", "HISS": "+1", "HSE06, relaxed": "+1"}, "those_methods_agree_on_it": true, "note_on_the_runs": "A run of rough relaxations has up to four, with the time of all and the steps of the longest.", "run_times": ["rough r²SCAN relaxations of a search, in our DFT code, 63 runs (155 to 156 atoms): 48 to 2,213 s each on 4 vCPUs (AMD EPYC, Intel Xeon).", "relaxations with a learned potential, and not DFT, 2 runs (156 atoms): 5 to 6 s each on one shared H100.", "r²SCAN relaxation and single point, in our DFT code, 4 runs (155 to 156 atoms): 167 to 592 s each on 8 vCPUs (AMD EPYC, Intel Xeon).", "single points in HSE06, DD-PBE0, HISS, with the search for lower states, in our DFT code (156 atoms): 928 s on 16 vCPUs (Intel Xeon).", "HSE06 relaxation and single point, in our DFT code, 2 runs (156 atoms): 422 to 442 s each on 16 vCPUs (AMD EPYC).", "r²SCAN force constants by finite differences, in our DFT code, 3 runs (156 atoms): 176 to 604 s each on 8 vCPUs (AMD EPYC, Intel Xeon).", "single points in HSE06, DD-PBE0, HISS, with the search for lower states, in our DFT code, 3 runs (155 to 156 atoms): 38 to 45 s each on one H100.", "the molecule H₂ in each method, in our DFT code (2 atoms): 148 s on 8 vCPUs (AMD EPYC).", "HSE06 relaxation and single point, in our DFT code, 2 runs (155 to 156 atoms): 22 to 25 s each on one H100.", "single points in r²SCAN, HSE06, DD-PBE0, HISS, with the search for lower states, in our DFT code (155 atoms): 114 s on one H100.", "single points in HSE06, with the search for lower states, in our DFT code (155 atoms): 35 s on one H100."]}